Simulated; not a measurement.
{"formula": "Pd6CuSe2", "space_group": "Fmmm", "property": "orbital make-up of the electronic states", "method": {"name": "r²SCAN, with Löwdin's projections of the states", "program": "our DFT code", "known_error": "In our tests on 61 crystals, our DFT code and VASP agreed within 0.05 eV on a centre and 1 point on a share nine times in ten, but another choice of orbitals often changes a share by 10 to 60% of itself, and typically moves a centre by 0.1 eV, or by 0.3 for an early metal's d and 0.7 for a metal's p."}, "notes": ["Our DFT code projects the states on free atoms' orbitals, made orthogonal by Löwdin's method, and our own script averages over energy, so counts and shares are approximate.", "A shell's centre is the mean energy of the middle 80% of its filled states, over all its element's atoms, and its marks are the means around their 10% and 90% points. Its count includes its share of the bonds, so a formally empty shell has one too.", "Energies are from the Fermi level, and states are counted down to −12 eV, or −17 for Se 4p. A shell may have gaps between its marks, so its centre is a mean and needn't be a level. Weight in a distant band can pull a mark far out, and the centre too.", "Densities of states are of both spins, and are converged to about 5%, except beside narrow peaks and in dips. Those at the Fermi level are averaged over about 0.1 eV, so beside a steep edge they take in its tail.", "The rest of the states lies in shells that aren't named, such as most elements' outer s, or in no orbital, as between the atoms. Most metals' empty p shells aren't projected on, so their neighbours' counts and shares take in part of that weight.", "These states are calculated without spin–orbit coupling, which would split Se 4p."], "values": {"filled_shells": {"Pd 4d": {"electrons_per_atom": 9.3, "centre_eV": -2.58, "lower_mark_eV": -4.7, "upper_mark_eV": -0.9}, "Cu 3d": {"electrons_per_atom": 9.8, "centre_eV": -2.1, "lower_mark_eV": -3.7, "upper_mark_eV": -1.0}, "Se 4p": {"electrons_per_atom": 4.2, "centre_eV": -5.26, "lower_mark_eV": -7.0, "upper_mark_eV": -1.0}}, "states_at_the_fermi_level_per_eV_per_atom": 0.38, "mean_states_per_eV_per_atom_in_ranges_from_the_fermi_level": {"−1.5 to 0 eV": 1.45, "−0.3 to 0 eV": 0.53, "0 to 0.3 eV": 0.35, "0 to 1.5 eV": 0.35}, "shares_at_the_fermi_level_percent": {"Pd 4d": 56, "Se 4p": 27, "Cu 3d": 6, "the rest": 12}, "states_at_the_fermi_level_per_eV_per_atom_of_its_element": {"Pd 4d": 0.32, "Cu 3d": 0.21, "Se 4p": 0.45}}, "structure": {"cell": {"a": 4.249, "b": 9.555, "c": 13.571}, "sites": [["Pd", "8h", 0, 0.3428, 0], ["Pd", "16m", 0, 0.1561, 0.163], ["Cu", "4a", 0, 0, 0], ["Se", "8i", 0, 0, 0.3516]], "relaxed_in": "r²SCAN", "starting_structure": "a calculated one from the Alexandria database"}, "ground_state": {"method": "r²SCAN", "program": "our DFT code", "energy_above_hull_meV_per_atom": 98, "magnetic_order": "none"}, "notes_on_the_results": {"notes": ["Within 1.5 eV of the Fermi level the density of states, per eV and atom and averaged over about 0.1 eV, is highest (2.48) at −1.10 eV. It stays above half of that from −2.33 to −0.73 eV, which reaches beyond those 1.5 eV. Within 1.5 eV of the Fermi level it is lowest (0.19) at +1.40 eV."]}, "run_times": {"this_property": ["Our DFT code, r²SCAN single point with density of states (9 atoms, 10×10×10 k-mesh, 18×18×18 k-mesh for the density of states): 69 s on 16 vCPUs (Intel Xeon)."]}}